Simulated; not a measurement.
{"formula": "Ni7Ge8", "space_group": "P2/m", "property": "optical response and colour of a metal", "method": {"name": "r²SCAN", "program": "dft", "known_error": "In our tests on 21 metals, its reflectance near 633 nm missed the measured one by 4 percentage points in the median, but by 19 to 28 in copper, TiN and AuAl₂, and in an earlier test by 38 in VN."}, "notes": ["The spectrum is that of independent particles, without local fields or spin–orbit coupling. The free electrons' damping isn't calculated, but taken as 0.1 eV. The transitions between bands are smeared by 0.1 eV, and their lifetimes, which would smooth peaks and dips, are left out.", "A reflectance is a flat surface's at normal incidence, and the colour is that of its mirror reflection in daylight. They and ε are means over polarisations. The film is free-standing and has that mean ε, and the sunlight is AM1.5G. The sphere is far smaller than the wavelength, and a value for a range is a mean over photon energy.", "The lowest plasmon is taken as the first energy at which ε₁ rises through zero with an ε₂ under 2, or under 5 if that zero is sharp. The strongest peak of energy loss can lie far higher. Over 8 eV ε₁ often grazes zero, so the plasmon can be many eV wide, and another zero could have counted. Its energy hasn't been tested against measurement."], "values": {"unscreened_plasma_energy_of_free_electrons_eV": 4.22, "least_unscreened_plasma_energy_over_polarisations_eV": 2.51, "polarisation_of_plasmon_and_onset": "in the direction in which the crystal conducts best", "lowest_plasmon_eV": 18.73, "interband_onset_eV": null, "reflectance_percent": {"450 nm": 47, "550 nm": 55, "633 nm": 58, "650 nm": 58}, "permittivity_at_633_nm": {"ε1": -2.2, "ε2": 23}, "interband_ε2": {"0.5 eV": 65, "0.75 eV": 48, "1 eV": 35, "1.25 eV": 28, "1.5 eV": 27, "2 eV": 22, "3 eV": 12, "5 eV": 13}, "plasmonic_quality_−ε1/ε2_at_633_nm": 0.09, "colour_CIELAB": {"L*": 79, "a*": 0, "b*": 7, "C*": 7}, "sunlight_absorbed_by_an_opaque_piece_percent": 41, "daylight_through_a_10_nm_film_percent": 24, "width_of_hyperbolic_range_eV": 0.0, "absorption_of_a_small_sphere_in_water_um2_per_um3": {"400 to 700 nm": 16, "700 to 1350 nm": 4.7}, "mean_interband_ε2_from_800_to_2500_nm": 39}, "structure": {"cell": {"a": 4.852, "b": 3.754, "c": 11.502, "beta": 102.41}, "sites": [["Ni", "1a", 0, 0, 0], ["Ni", "1d", 0.5, 0, 0], ["Ni", "1f", 0, 0.5, 0.5], ["Ni", "2m", 0.3832, 0, 0.2131], ["Ni", "2n", 0.1358, 0.5, 0.2992], ["Ge", "2m", 0.1365, 0, 0.8108], ["Ge", "2m", 0.2518, 0, 0.4384], ["Ge", "2n", 0.2803, 0.5, 0.0756], ["Ge", "2n", 0.3519, 0.5, 0.6754]], "relaxed_in": "r²SCAN", "starting_structure": "a guess, made by putting other elements into another crystal's structure, and relaxing or resizing it with learned potentials"}, "ground_state": {"method": "r²SCAN", "program": "dft", "energy_above_hull_meV_per_atom": 40, "magnetic_order": "none"}, "notes_on_the_results": {"notes": ["The free electrons' plasma energy is 4.22 eV (5.6 along b, 4.0 along a and 2.5 perpendicular to the ab plane). The plasmon is given for light polarised in the direction in which the crystal conducts best. That polarisation's ε₁ first rises through zero at 2.96 eV, but with an ε₂ of 11 that is too damped to count as a plasmon. The lowest zero that is sharp, or has little loss, is the plasmon at 18.73 eV.", "Up to 8 eV, the mean ε₂ of the transitions between bands has a local peak of 16 at 4.4 eV. For light polarised in the direction in which the crystal conducts best, the ε₂ of the transitions between bands is already over 1 at 0.3 eV, the lowest energy that is looked at, so no onset is given. A clear window, in which it stays under 1 just above the plasmon, is looked for only where the plasmon lies under 5 eV.", "At 633 nm, by axis, ε is −5.6 + 20i along b, −2.6 + 24i nearly perpendicular to the bc plane and 1.7 + 24i at 4° from c. Depending on the polarisation, the reflectance runs from 56 to 60%, a contrast of 4 points.", "The absorption of a small sphere of it in water has no strong, clear peak between 0.5 and 5 eV, but rises to 40 μm² per μm³ by 5 eV. The sphere's plasmon needs ε₁ near −3.5 and a small ε₂.", "From 0.75 eV to 2.96 eV, ε₁ is negative for one polarisation and positive for another, and that is the widest of several such stretches. But to count as hyperbolic it has to be larger in size than ε₂ in both, and no such range is 0.05 eV wide. Within that stretch it comes nearest at 1.48 eV, where ε is −8.2 + 25i along b and 7.2 + 25i at 14° from c."]}, "run_times": {"this_property": ["r²SCAN single point with independent-particle optics (15 atoms, 294 k-points, 99 empty bands): 45 min on 16 vCPUs (AMD EPYC)."]}}